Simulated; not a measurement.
{"formula": "MnAuAsO", "space_group": "P4/nmm", "property": "magnetocrystalline anisotropy and orbital moments", "method": {"name": "r²SCAN with spin–orbit coupling, in the projected form, by second variation, summed by tetrahedra", "program": "dft", "known_error": "On 20 ferromagnetic metals in our tests, given their measured structures and orders, it had the measured easy direction for 16 and the anisotropy constant within a factor of two for 10, but another order can reverse its sign. r²SCAN has no unique form for spins that can tilt. On 60 random magnets with small cells, in the DFT code but with smearing, older PAW data and coarser k-meshes, the spin–orbit part in its multicollinear form, which we trust less, differed from the projected form's by a median of 21%, and had the other sign for 6. In the projected form, second variation came within 10% of self-consistent runs for 56 of the 58 of those that had both."}, "notes": ["In the calculated order, spins are opposed in all of the Mn–Mn pairs at 2.93 Å and in none at 4.07 Å. The real crystal's pattern can be another.", "With so heavy an element, second variation can be a third off a self-consistent result.", "The anisotropy is for 0 K, and includes the dipolar energy. We haven't tested the orbital moments against measurements.", "The remaining notes are on the crystal's structure and ground state.", "r²SCAN can give a metal moments that are too large, or that the real one lacks, and can choose the wrong order."], "structure": {"origin_choice": 2, "cell": {"a": 4.07, "c": 8.984}, "sites": [["Mn", "2c", 0.25, 0.25, 0.4682], ["Au", "2a", 0.75, 0.25, 0], ["As", "2c", 0.25, 0.25, 0.1774], ["O", "2b", 0.75, 0.25, 0.5]], "relaxed_in": "r²SCAN", "starting_structure": "a calculated one from the Open Quantum Materials Database"}, "values": {"anisotropy_constant_MJ_per_m3": -1.11, "anisotropy_energy_meV_per_magnetic_atom": -0.52, "easy_plane_at_right_angles_to": "c", "direction_is_clear_of_the_k_point_error": true, "orbital_moments_μB": {"spins along c": {"Mn": -0.006, "Au": 0.034, "As": 0.004}, "spins along [110]": {"Mn": 0.003, "Au": 0.015, "As": 0.002}}}, "ground_state": {"method": "r²SCAN", "program": "dft", "energy_above_hull_meV_per_atom": 283, "magnetic_order": "antiferromagnetic"}, "notes_on_the_results": {"notes": ["Spin–orbit coupling is added to the collinear state by second variation. In r²SCAN the spin moments within atomic spheres are Mn ±3.74, Au ±0.07, As ±0.10 μB.", "The spins lie in the plane at right angles to c. Along c they cost 0.52 meV per magnetic atom more, so K = −1.11 MJ/m³, to within about 0.17 from the k-points and how they are summed.", "In meV per magnetic atom, the energy along [110] less that along c is made of −0.41 from spin–orbit coupling in second variation with smearing, −0.15 from removing the smearing and +0.04 from the dipolar fields between the atoms (without a sample's shape). Half the change in each element's spin–orbit energy is Mn −0.03, Au −0.54, As +0.19, O +0.00. That splits what two elements cause together equally between them, and would add up to the first part if second order were exact.", "Orbital moments are means over a site's atoms, projected on orthogonalised (Löwdin) atomic orbitals, in second variation, and positive where parallel to the atom's spin.", "The dipolar part is summed over the spin density of the run without spin–orbit coupling. It leaves out each atom's field on itself, taking an atom to be all the points that lie nearest to it. With touching spheres as the atoms, it would be +0.07 meV per magnetic atom, in place of +0.04.", "In its projected form, r²SCAN sees the spin density only along the direction that is being tested, so a tilt of the spins away from that direction has no exchange field.", "The finest k-mesh has 6,561 points. The directions' energies are summed on it by tetrahedra, which have no smearing but converge more slowly with the k-mesh. The density, the spin and orbital moments and the elements' shares have a Gaussian smearing of 0.1 eV. The PAW data and the cutoff, of 594 eV, are the defaults of the DFT code."]}, "run_times": {"this_property": ["r²SCAN single point (16 atoms, 243 k-points, spin-polarised): 37 s on 8 vCPUs (Intel Xeon).", "NumPy and SciPy, dipolar sum over the spin density: 9 s on 8 vCPUs (Intel Xeon).", "r²SCAN single point with force-theorem magnetic anisotropy, continued from the converged state, 2 runs (16 atoms, 243 k-points, spin-polarised): 8.4 min (1,944-point k-mesh for the non-self-consistent bands) and 17 min (6,561-point k-mesh for the non-self-consistent bands) on 8 vCPUs (Intel Xeon).", "Together these used 3.5 vCPU-hours."]}}